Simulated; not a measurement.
{"material": "amorphous Hf₀.₇Lu₀.₃O₁.₈₅ on monolayer MoSe₂", "family": "amorphous insulators on monolayer channels", "design": {"channel": "MoSe2", "host": "Hf", "guest": "Lu", "share": 0.3, "nitrogen": 0}, "what": "one periodic stack of amorphous Hf₀.₇Lu₀.₃O₁.₈₅ and monolayer MoSe₂, with two interfaces", "formula": "Hf28Lu12Mo12H8O78Se24", "method": "A stack is periodic, with one perfect trigonal prismatic sheet of 12 formula units between the two faces of a film of the insulator. The film was melted and quenched alone by the learned potential PET-MAD, with every mass set to 25 u, and four hydrogens on each face, which extra anions balance (two H₂O in an oxide). Restraints kept it within 21 Å, the anions apart, and each hydrogen on an anion near its face. That potential, with D3's dispersion, laid the sheet on the film and set the stack's height. Then r²SCAN+rVV10 relaxed its atoms for up to about eight steps at Γ, and r²SCAN at one other k-point lined up the sheet and the film's middle by the potentials at their atoms. The insulator's edges are medians over 6 cells of the glass alone, which PET-MAD quenched and r²SCAN relaxed. They are from PBE0 with 1/ε∞ of exact exchange, in one snapshot of PET-MAD's zero-point and 300 K vibrations. The sheet is cut from the 2H crystal, as r²SCAN+rVV10 relaxes that. Its edges are the free sheet's in HSE06, each moved as spin–orbit coupling moves r²SCAN's. The code is our DFT code, but for the crystal, the spin–orbit shifts and the glass's ε∞, which are VASP's.", "check_against_measurements": {"summary": "This method failed its check, against 20 barriers for holes by photoemission on MoS₂ and WS₂ of one or more layers. A change of insulator was 1.31 eV off (root mean square), where 0.5 was allowed and predicting no change gives 1.28. The values were 1.0 eV off, and the worst, one each of TiO₂ and ZnO, 2.5 eV. Three changes of channel on silica were 0.95 eV off, against 0.57. Six conduction edges by internal photoemission were from 0.4 eV too low to 1.4 eV too high. These figures are from before hydrogen was tethered to the anions in the melt. The channel's gap, which the barrier for electrons subtracts, is unchecked, as are the density, the permittivity and the bonds.", "properties": {}}, "caveats": ["The barriers rest on the dipoles of the film's faces, which the potential and the assumed amount of hydrogen set, and the standard errors leave that out. The potential feels no long-range field, and nothing keeps a film unpolarised. So a stack's barriers are for the film's middle, between faces whose own can differ by 2 eV. An insulator that is grown on a sheet may meet it quite differently, and its screening of the sheet's gap isn't included.", "A stack has a gap if r²SCAN gives it over 0.3 eV at its one k-point. The others are averaged in, and the mean is unsound if they are the majority.", "By our own rule, a cell is partly crystallised if its cations' strongest Bragg peak is over half a perfect crystal's. Glassy ones have 0.15 to 0.4 of it, and some lie between.", "The hybrid's gaps of these glasses can miss those of real films by about 2 eV either way. Silica's is 9.9 eV against a measured 8.9 (Afanas'ev and Stesmans, 2000).", "The quick quench leaves defects in some films, such as molecules of water, or silicon with under four anions."], "this_stack": {"electron_barrier_ev": 2.322, "hole_barrier_ev": 1.98, "r2scan_gap_at_one_k_point_ev": 1.982}, "mean_of_all_stacks": {"electron_barrier_ev": 2.2, "hole_barrier_ev": 2.101, "percent_with_a_gap": 100.0}, "partly_crystallised": false, "strongest_bragg_peak_of_the_cations": 0.311, "closest_pair_across_without_hydrogen": {"atoms": "Se–O", "angstrom": 2.96}, "hydrogens_on_no_anion": 0, "oxygens_with_two_or_more_hydrogens": 0, "quench_ps": 13.8, "structure_from_learned_potential": {"lattice_angstrom": [[11.46, 0.0, 0.0], [-5.73, 9.924, 0.0], [0.0, 0.0, 23.471]], "sites_fractional": [["Mo", 0.1606, 0.6553, 0.0603], ["Se", 0.8241, 0.3193, 0.9897], ["Se", 0.8239, 0.3194, 0.1299], ["Mo", 0.3253, 0.9877, 0.0589], ["Se", 0.9938, 0.6537, 0.9894], ["Se", 0.9916, 0.6549, 0.1297], ["Mo", 0.1595, 0.1548, 0.0589], ["Se", 0.826, 0.8208, 0.9872], ["Se", 0.8252, 0.8217, 0.1291], ["Mo", 0.3282, 0.4868, 0.06], ["Se", 0.9927, 0.1557, 0.9883], ["Se", 0.9914, 0.1528, 0.1292], ["Mo", 0.4905, 0.8188, 0.0577], ["Se", 0.163, 0.4887, 0.9917], ["Se", 0.1596, 0.4872, 0.1305], ["Mo", 0.4917, 0.3204, 0.0589], ["Se", 0.1584, 0.9876, 0.9882], ["Se", 0.1584, 0.9875, 0.1291], ["Mo", 0.6593, 0.6547, 0.0585], ["Se", 0.3262, 0.321, 0.9885], ["Se", 0.3259, 0.3196, 0.1301], ["Mo", 0.8255, 0.9868, 0.058], ["Se", 0.4922, 0.6524, 0.9879], ["Se", 0.4936, 0.655, 0.1292], ["Mo", 0.6569, 0.1531, 0.0588], ["Se", 0.3239, 0.8203, 0.9884], ["Se", 0.3273, 0.8222, 0.1297], ["Mo", 0.8249, 0.4864, 0.0593], ["Se", 0.4914, 0.1539, 0.9881], ["Se", 0.4916, 0.1539, 0.1296], ["Mo", 0.9919, 0.8218, 0.0586], ["Se", 0.6593, 0.4871, 0.9884], ["Se", 0.6588, 0.488, 0.1292], ["Mo", 0.992, 0.3201, 0.06], ["Se", 0.6583, 0.987, 0.9874], ["Se", 0.6567, 0.9854, 0.1268], ["O", 0.1948, 0.3824, 0.3069], ["O", 0.4209, 0.9281, 0.6261], ["O", 0.7395, 0.8394, 0.7742], ["Hf", 0.5355, 0.9932, 0.6993], ["Lu", 0.8729, 0.6444, 0.4895], ["Hf", 0.2224, 0.9922, 0.4327], ["Hf", 0.7282, 0.1769, 0.4136], ["O", 0.5441, 0.7347, 0.3578], ["O", 0.3094, 0.7226, 0.2946], ["Hf", 0.3035, 0.1872, 0.5451], ["O", 0.888, 0.3086, 0.5435], ["O", 0.1507, 0.5912, 0.3806], ["O", 0.6504, 0.703, 0.6299], ["Lu", 0.3194, 0.568, 0.355], ["O", 0.9546, 0.0653, 0.6633], ["Lu", 0.7028, 0.3199, 0.5628], ["O", 0.8409, 0.8146, 0.5263], ["O", 0.6294, 0.4783, 0.67], ["O", 0.7753, 0.7778, 0.3162], ["O", 0.069, 0.0522, 0.4077], ["Hf", 0.0487, 0.9606, 0.6737], ["O", 0.4966, 0.2699, 0.5953], ["Lu", 0.0455, 0.6446, 0.852], ["Hf", 0.8773, 0.7687, 0.7895], ["O", 0.454, 0.3471, 0.4941], ["O", 0.7679, 0.0493, 0.2388], ["O", 0.7282, 0.0499, 0.6859], ["Hf", 0.1725, 0.75, 0.3364], ["O", 0.3183, 0.7871, 0.5355], ["O", 0.587, 0.6601, 0.4637], ["Hf", 0.386, 0.1931, 0.6748], ["O", 0.2223, 0.3009, 0.5176], ["O", 0.5644, 0.0149, 0.457], ["Hf", 0.6777, 0.6683, 0.3892], ["O", 0.2745, 0.7854, 0.7185], ["O", 0.231, 0.0416, 0.722], ["Lu", 0.0439, 0.2365, 0.3677], ["O", 0.1339, 0.0294, 0.5048], ["O", 0.2406, 0.051, 0.6161], ["Lu", 0.7465, 0.4212, 0.7263], ["Hf", 0.7082, 0.9206, 0.3038], ["Hf", 0.9314, 0.9868, 0.4788], ["O", 0.8394, 0.3202, 0.6466], ["O", 0.9306, 0.0977, 0.5446], ["Hf", 0.0824, 0.6252, 0.7207], ["Hf", 0.882, 0.4785, 0.3734], ["Lu", 0.0158, 0.3537, 0.8064], ["O", 0.4932, 0.7873, 0.7079], ["O", 0.2604, 0.8384, 0.4131], ["O", 0.9953, 0.4481, 0.8836], ["O", 0.8523, 0.1555, 0.7999], ["O", 0.6776, 0.2974, 0.3679], ["Hf", 0.4961, 0.9768, 0.5393], ["O", 0.7333, 0.5263, 0.4099], ["Hf", 0.0485, 0.3034, 0.509], ["Lu", 0.8279, 0.6569, 0.626], ["O", 0.3518, 0.0323, 0.5172], ["Hf", 0.3773, 0.4734, 0.4725], ["O", 0.1807, 0.5695, 0.782], ["O", 0.3078, 0.2989, 0.618], ["O", 0.4807, 0.4713, 0.393], ["O", 0.1437, 0.6955, 0.6193], ["O", 0.9762, 0.6314, 0.3195], ["Hf", 0.5481, 0.3308, 0.4207], ["Hf", 0.005, 0.4774, 0.6029], ["O", 0.1476, 0.9176, 0.3407], ["O", 0.4614, 0.6263, 0.799], ["O", 0.0945, 0.774, 0.4995], ["O", 0.5826, 0.8575, 0.526], ["Hf", 0.1917, 0.8636, 0.5721], ["O", 0.3996, 0.5359, 0.6657], ["O", 0.1969, 0.3948, 0.4258], ["O", 0.0175, 0.8368, 0.6067], ["Hf", 0.6438, 0.7282, 0.5456], ["O", 0.1551, 0.5185, 0.6697], ["O", 0.8792, 0.5325, 0.5643], ["Lu", 0.1943, 0.1871, 0.7883], ["Hf", 0.1826, 0.6593, 0.4678], ["O", 0.0083, 0.9964, 0.7695], ["O", 0.3672, 0.6603, 0.4437], ["O", 0.6606, 0.2772, 0.4743], ["Hf", 0.366, 0.7371, 0.7847], ["Hf", 0.8536, 0.1591, 0.6138], ["O", 0.8884, 0.7923, 0.6985], ["O", 0.6561, 0.0115, 0.363], ["O", 0.4695, 0.9539, 0.7798], ["O", 0.9127, 0.5582, 0.674], ["O", 0.6624, 0.1114, 0.5801], ["O", 0.7566, 0.8908, 0.427], ["O", 0.1312, 0.5096, 0.5276], ["O", 0.8977, 0.7821, 0.4158], ["Hf", 0.8522, 0.0303, 0.747], ["Lu", 0.5955, 0.6589, 0.7222], ["Lu", 0.2711, 0.9362, 0.7901], ["O", 0.063, 0.3149, 0.6077], ["Hf", 0.5047, 0.469, 0.6077], ["Hf", 0.967, 0.9037, 0.348], ["O", 0.0958, 0.2782, 0.739], ["O", 0.4366, 0.5653, 0.5519], ["O", 0.5426, 0.1809, 0.707], ["Hf", 0.2109, 0.3702, 0.672], ["O", 0.9247, 0.0444, 0.32], ["O", 0.3417, 0.3059, 0.7253], ["O", 0.263, 0.7833, 0.8454], ["O", 0.0603, 0.7621, 0.7706], ["O", 0.9054, 0.3155, 0.3674], ["O", 0.2835, 0.096, 0.843], ["O", 0.9655, 0.5441, 0.4479], ["O", 0.1622, 0.3059, 0.8515], ["O", 0.9286, 0.4814, 0.777], ["O", 0.9256, 0.7318, 0.8645], ["O", 0.672, 0.5528, 0.5529], ["Lu", 0.3397, 0.7038, 0.6353], ["O", 0.7272, 0.5847, 0.7694], ["O", 0.5436, 0.8237, 0.2518], ["Hf", 0.5616, 0.8416, 0.433], ["O", 0.3763, 0.156, 0.4077], ["O", 0.917, 0.1697, 0.4456], ["H", 0.5582, 0.8669, 0.2152], ["H", 0.3999, 0.7705, 0.2737], ["H", 0.8621, 0.1149, 0.2395], ["H", 0.1884, 0.377, 0.2661], ["H", 0.3045, 0.1071, 0.883], ["H", 0.4444, 0.5645, 0.8296], ["H", 0.1725, 0.3038, 0.892], ["H", 0.0266, 0.4301, 0.9186]]}, "structure_after_r2scan": {"lattice_angstrom": [[11.46, 0.0, 0.0], [-5.73, 9.924, 0.0], [0.0, 0.0, 23.471]], "sites_fractional": [["Mo", 0.1816, 0.6175, 0.0585], ["Se", 0.8472, 0.2815, 0.9877], ["Se", 0.8467, 0.2823, 0.1293], ["Mo", 0.348, 0.9494, 0.0582], ["Se", 0.0148, 0.6197, 0.9882], ["Se", 0.0143, 0.6167, 0.1293], ["Mo", 0.1812, 0.1167, 0.0588], ["Se", 0.8477, 0.7834, 0.9873], ["Se", 0.8472, 0.7832, 0.1298], ["Mo", 0.3501, 0.4494, 0.059], ["Se", 0.0146, 0.1164, 0.9876], ["Se", 0.0136, 0.1154, 0.1297], ["Mo", 0.5136, 0.7814, 0.0574], ["Se", 0.1833, 0.4492, 0.9897], ["Se", 0.1819, 0.45, 0.1294], ["Mo", 0.5151, 0.2823, 0.0585], ["Se", 0.1807, 0.95, 0.9877], ["Se", 0.1817, 0.95, 0.1294], ["Mo", 0.682, 0.6166, 0.0583], ["Se", 0.3485, 0.2824, 0.9879], ["Se", 0.349, 0.2825, 0.1296], ["Mo", 0.8477, 0.949, 0.0583], ["Se", 0.5152, 0.6151, 0.9871], ["Se", 0.5157, 0.6171, 0.1294], ["Mo", 0.6809, 0.1156, 0.0582], ["Se", 0.3474, 0.7828, 0.987], ["Se", 0.3482, 0.783, 0.1288], ["Mo", 0.8482, 0.4494, 0.0581], ["Se", 0.5145, 0.1157, 0.9872], ["Se", 0.5148, 0.1153, 0.1294], ["Mo", 0.0138, 0.7843, 0.0588], ["Se", 0.6816, 0.4495, 0.9874], ["Se", 0.682, 0.4495, 0.1291], ["Mo", 0.0134, 0.282, 0.059], ["Se", 0.6812, 0.949, 0.9868], ["Se", 0.6798, 0.9477, 0.1276], ["O", 0.1872, 0.3941, 0.3091], ["O", 0.4099, 0.9309, 0.6247], ["O", 0.7282, 0.8401, 0.7744], ["Hf", 0.5205, 0.9888, 0.6992], ["Lu", 0.8663, 0.6593, 0.4919], ["Hf", 0.2106, 0.0003, 0.4344], ["Hf", 0.7174, 0.1919, 0.4164], ["O", 0.5349, 0.751, 0.3601], ["O", 0.3005, 0.733, 0.2953], ["Hf", 0.2931, 0.1941, 0.5427], ["O", 0.8813, 0.323, 0.547], ["O", 0.1411, 0.605, 0.3809], ["O", 0.644, 0.6997, 0.6311], ["Lu", 0.3112, 0.5813, 0.3565], ["O", 0.9498, 0.0762, 0.6635], ["Lu", 0.6957, 0.3346, 0.5698], ["O", 0.8349, 0.8323, 0.5272], ["O", 0.638, 0.4555, 0.6529], ["O", 0.766, 0.7945, 0.3193], ["O", 0.0582, 0.0712, 0.4071], ["Hf", 0.0453, 0.9716, 0.673], ["O", 0.4792, 0.256, 0.5901], ["Lu", 0.0364, 0.6442, 0.8481], ["Hf", 0.8666, 0.768, 0.7856], ["O", 0.4514, 0.3769, 0.5041], ["O", 0.7442, 0.0695, 0.2427], ["O", 0.7153, 0.047, 0.6847], ["Hf", 0.1654, 0.7641, 0.3371], ["O", 0.3125, 0.7969, 0.5341], ["O", 0.5775, 0.6815, 0.4665], ["Hf", 0.3813, 0.196, 0.6721], ["O", 0.21, 0.3088, 0.5163], ["O", 0.5584, 0.0302, 0.46], ["Hf", 0.6722, 0.6889, 0.3927], ["O", 0.2784, 0.8143, 0.7221], ["O", 0.2262, 0.0487, 0.7219], ["Lu", 0.0306, 0.2507, 0.3687], ["O", 0.1189, 0.0365, 0.5043], ["O", 0.2285, 0.0585, 0.6149], ["Lu", 0.7516, 0.4191, 0.7211], ["Hf", 0.697, 0.9363, 0.3067], ["Hf", 0.9227, 0.0011, 0.479], ["O", 0.836, 0.3304, 0.6516], ["O", 0.9189, 0.1093, 0.5452], ["Hf", 0.0949, 0.6477, 0.7176], ["Hf", 0.8715, 0.4937, 0.3754], ["Lu", 0.0167, 0.3628, 0.8031], ["O", 0.4797, 0.7861, 0.7056], ["O", 0.256, 0.8512, 0.4133], ["O", 0.0145, 0.4581, 0.8836], ["O", 0.8527, 0.1646, 0.796], ["O", 0.6634, 0.3134, 0.3735], ["Hf", 0.4905, 0.9954, 0.5417], ["O", 0.7254, 0.5453, 0.4138], ["Hf", 0.0385, 0.3169, 0.5098], ["Lu", 0.822, 0.6623, 0.6283], ["O", 0.3357, 0.0348, 0.5171], ["Hf", 0.3636, 0.4904, 0.4752], ["O", 0.1805, 0.5829, 0.7781], ["O", 0.3046, 0.307, 0.615], ["O", 0.4673, 0.4863, 0.3992], ["O", 0.1472, 0.7068, 0.6206], ["O", 0.9662, 0.6488, 0.3227], ["Hf", 0.5416, 0.3506, 0.4287], ["Hf", 0.0017, 0.4894, 0.6046], ["O", 0.1405, 0.9322, 0.3439], ["O", 0.447, 0.6245, 0.8002], ["O", 0.0895, 0.7877, 0.499], ["O", 0.5738, 0.872, 0.5314], ["Hf", 0.1858, 0.8722, 0.5731], ["O", 0.4032, 0.5367, 0.6643], ["O", 0.1819, 0.411, 0.4277], ["O", 0.0116, 0.8411, 0.607], ["Hf", 0.6408, 0.7448, 0.5479], ["O", 0.1657, 0.5342, 0.6666], ["O", 0.8777, 0.5467, 0.5657], ["Lu", 0.1914, 0.1938, 0.7845], ["Hf", 0.1736, 0.6713, 0.4681], ["O", 0.0014, 0.0034, 0.7681], ["O", 0.3571, 0.672, 0.4448], ["O", 0.6491, 0.2918, 0.4804], ["Hf", 0.3646, 0.7482, 0.7862], ["Hf", 0.8466, 0.1681, 0.6155], ["O", 0.8841, 0.8061, 0.6969], ["O", 0.6459, 0.027, 0.3662], ["O", 0.4725, 0.961, 0.7828], ["O", 0.9206, 0.5725, 0.6739], ["O", 0.6573, 0.1258, 0.5828], ["O", 0.7462, 0.9045, 0.4277], ["O", 0.1287, 0.5239, 0.5295], ["O", 0.893, 0.803, 0.4178], ["Hf", 0.8415, 0.0301, 0.7456], ["Lu", 0.5791, 0.6623, 0.7224], ["Lu", 0.2697, 0.9459, 0.7918], ["O", 0.0566, 0.3247, 0.6079], ["Hf", 0.5021, 0.4723, 0.6015], ["Hf", 0.96, 0.9217, 0.3484], ["O", 0.1015, 0.2944, 0.737], ["O", 0.4264, 0.5855, 0.5557], ["O", 0.532, 0.1772, 0.7051], ["Hf", 0.2105, 0.3797, 0.669], ["O", 0.9118, 0.0595, 0.3195], ["O", 0.3431, 0.3124, 0.7227], ["O", 0.2551, 0.7891, 0.8462], ["O", 0.0557, 0.7717, 0.7698], ["O", 0.8913, 0.3295, 0.3667], ["O", 0.2818, 0.1108, 0.8421], ["O", 0.9559, 0.5542, 0.4497], ["O", 0.1717, 0.3226, 0.8473], ["O", 0.9274, 0.4881, 0.7766], ["O", 0.9039, 0.7175, 0.8605], ["O", 0.6717, 0.5731, 0.5479], ["Lu", 0.3421, 0.703, 0.6206], ["O", 0.72, 0.5885, 0.7562], ["O", 0.5335, 0.8346, 0.2537], ["Hf", 0.5505, 0.8549, 0.4359], ["O", 0.3643, 0.1765, 0.4196], ["O", 0.9033, 0.1857, 0.4466], ["H", 0.5442, 0.8797, 0.2178], ["H", 0.3923, 0.7816, 0.2752], ["H", 0.8339, 0.1451, 0.2459], ["H", 0.1883, 0.3854, 0.2684], ["H", 0.3102, 0.1337, 0.881], ["H", 0.3893, 0.5371, 0.817], ["H", 0.1809, 0.3195, 0.8878], ["H", 0.0778, 0.4609, 0.9115]]}, "definitions": "The barrier for holes is the channel's valence edge less the insulator's, and that for electrons is the insulator's conduction edge less the channel's. By our own rule, the glass's valence edge passes over one filled level for every 20 anions, which in oxides usually puts it 0.2 to 0.7 eV under the highest, and with nitrogen can put it further. Its conduction edge passes over up to as many empty levels that are spread over fewer than ten atoms.", "run_times": ["r²SCAN and HSE06 on the channel in our DFT code, 2 runs (3 to 12 atoms): 10 to 58 s each on 16 vCPUs (AMD EPYC).", "melt, quench and vibrations of the glass with PET-MAD, 6 runs (97 atoms): 1,562 to 2,015 s each on 4 vCPUs (AMD EPYC).", "r²SCAN relaxation of the glass in our DFT code, 6 runs (97 atoms): 125 to 621 s each on 16 vCPUs (AMD EPYC, Intel Xeon).", "levels of the glass in our DFT code, once with HSE06 and twice with dielectric-dependent PBE0, 6 runs (97 atoms): 399 to 731 s each on 16 vCPUs (AMD EPYC, Intel Xeon).", "melt and quench of the film with PET-MAD, 16 runs (126 atoms): 710 to 1,511 s each on 4 vCPUs (AMD EPYC, Intel Xeon).", "relaxation of the sheet on the film with PET-MAD and D3, 16 runs (162 atoms): 271 to 607 s each on 4 vCPUs (AMD EPYC, Intel Xeon).", "r²SCAN+rVV10 relaxation of the stack in our DFT code, 16 runs (162 atoms): 100 to 324 s each on 16 vCPUs (AMD EPYC, Intel Xeon)."]}